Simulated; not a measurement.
{"formula": "SmMg2H7", "space_group": "P4_12_12", "property": "band gap", "method": {"name": "HSE06, without phonons or spin–orbit coupling", "program": "our DFT code", "known_error": "In our tests on six semiconductors with 4f electrons in the core, HSE06's gap was narrower than the measured one, mostly an edge of absorption, by 0.35 eV on average and by up to 0.6."}, "notes": ["HSE06's band edges were sought on its k-mesh, at points where the ground state's bands lie at or near their edges, and where its own levels pointed to a narrower gap. So a place that symmetry doesn't fix is usually taken from those bands, and is only rough.", "Real 4f levels can lie within the gap, and absorb light below it.", "Coordinates of k are in the reciprocal axes of the conventional cell.", "The remaining notes are on the crystal's structure and ground state.", "Sm is calculated as trivalent, with its 4f electrons held in the core, so their moment and levels are left out. Its PAW file is pslibrary's, regenerated with an added f projector that was set by agreement with VASP.", "Sm's empty 4f level may really lie below the conduction band, and narrow the gap."], "values": {"band_gap_eV": 3.27, "gap_type": "indirect", "valence_top_at": "R", "conduction_bottom_at": "near k = (0.4, 0.4, 0.11)", "least_direct_gap_eV": 3.56, "least_direct_gap_at": "near k = (0.32, 0.32, 0.27)"}, "structure": {"cell": {"a": 6.198, "c": 9.351}, "sites": [["Sm", "4a", 0.2275, 0.2275, 0], ["Mg", "8b", 0.0302, 0.738, 0.9006], ["H", "4a", 0.7462, 0.7462, 0], ["H", "8b", 0.0261, 0.9615, 0.3777], ["H", "8b", 0.065, 0.4233, 0.824], ["H", "8b", 0.1586, 0.6909, 0.5041]], "relaxed_in": "r²SCAN", "starting_structure": "a calculated one from the Materials Project"}, "ground_state": {"method": "r²SCAN", "program": "our DFT code", "energy_above_hull_meV_per_atom": 33, "band_gap_eV": 2.84, "magnetic_order_without_4f_moments": "none"}, "run_times": {"this_property": ["Our DFT code, HSE06 single point with band energies (40 atoms, 32 k-points, bands at 2 k-points): 2.0 min on 16 vCPUs (AMD EPYC)."]}}